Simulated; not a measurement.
{"step": "WOCl4* → WOCl3* + Cl*", "face": "W(110)", "about": "Part of a network of reactions for the thermal atomic layer deposition of W on itself. The slab was cut from the crystal at rev-vdW-DF2's lattice (a = 3.172 Å), and is 6.7 Å thick, with its lowest 50% of atoms held. In rev-vdW-DF2's tests of this slab with Cl, CO and an adatom, a finer k-mesh than the energies' moved an energy of adsorption by up to 0.04 eV (2.1%), a wider cell (where the site was the same) by 0.010 eV (0.5%), and more held layers by 0.02 eV (0.8%), where the percentages are of those energies' mean size.", "method": "Plane-wave PAW DFT in our DFT code. rev-vdW-DF2 made the structures and vibrations, from starts that learned potentials proposed, and r²SCAN+rVV10, optB88-vdW and RPBE are single points on those structures. optB88-vdW is close kin to rev-vdW-DF2, so their agreement shows little, and RPBE has no dispersion, so it binds large fragments too weakly. A star marks what is adsorbed. Each fragment is alone in its cell on a clean face, where a film that grows is crowded and rough. Energies are electronic, with no zero-point energy unless they say so. The slab is W64, with its lowest 32 atoms held, in a cell of 1.14 nm² by 25 Å, with a dipole correction. Its k-mesh is 3×3 for structures and 3×3 for energies, which are extrapolated from a Gaussian smearing of 0.2 eV. Each energy had a search for lower electronic states. rev-vdW-DF2's also tested for a magnet, and the other methods have spin only where it found one. Wavenumbers are with the slab held still, so by the reduced mass the stretch of a bond to one of its atoms is too low, by up to about half where that atom is much the lighter. Reactants and products are each at their lowest found, and apart, from runs that aren't among those timed here. For a metal complex that any cycle doses, a whole silane, H2, O2, O3 and N2O, that is only among the forms in which it lands from the gas. Free molecules and solids were relaxed in rev-vdW-DF2 too, in cells and meshes of their own, and each method has one cutoff for them and the slab. Atoms count as bonded within 1.22 times the sum of their covalent radii plus 0.1 Å, and hollows of different stacking aren't told apart.", "search": "The learned potential PET-MAD began 18 scans and 40 guesses with the bonds half made, and refined the lowest, which it also tried at 24 other places. Another learned potential climbed from 32 copies of the lowest tops. DFT tried 2 of the lowest paths, and a lower one may exist. Moves between sites and conformers are taken to be faster than the step. One calculator jumped between all these structures, which is the likely cause of any warning on its trajectory's energy.", "known_errors": ["Against 15 barriers of small molecules on Ru, Rh, Ir and NiAl, derived from measurements (three are those of functionals that match molecular beams, one of them RPBE), the mean absolute error was 0.41 eV (46% of the mean size) in rev-vdW-DF2, 0.50 (55%) in r²SCAN+rVV10, 0.35 (39%) in optB88-vdW and 0.16 (18%) in RPBE. On average rev-vdW-DF2 put the 7 from the gas 0.56 eV (77%) too low, the 5 splittings on the surface 0.29 eV (31%) too low and the 3 recombinations 0.28 eV (22%) too high. In rev-vdW-DF2, 29 differences between them of over 0.2 eV (0.87 on average) were 58% off, and 86% had the right sign. So rev-vdW-DF2 missed our pass mark (0.2 eV and 25%, with differences under 50% off and 85% right in sign). RPBE met it. Trends between faces are barely tested. No measured case had a halogen, a precursor or a large ligand, or was on Mo or a silicide.", "In all 26 whole reactions that were checked against tabulated enthalpies (of metal halides, carbonyls and RuO₄), all four methods put the way from the gaseous precursor to the film too far uphill, by a mean 1.6 to 1.9 eV a molecule (47% to 57% of the mean size). Their spread doesn't show this error, and how it's shared among the steps is unknown.", "A random 162 steps were searched again on PET-MAD alone, about three times as hard and from another seed. In rev-vdW-DF2 its top was over 0.1 eV lower (about 14% of a typical barrier) in 24, and that much higher in 11. Only 10 of the lower ones were converged saddles that lead to the products, and those were at most 0.5 eV lower.", "As a test of the program alone, VASP made r²SCAN+rVV10 single points on the same structures for 1099 steps of smaller fragments without spin. Its barriers differed from our DFT code's by a mean 0.004 eV (0.6% of their mean size), and by at most 0.03."], "outcome": "On the lowest proposed path DFT found no saddle, and its start relaxed straight to the products. The top is no stationary point: DFT relaxed it with its reacting coordinates held where PET-MAD's path was highest, and with springs on any other bond within the adsorbate that was about to part.", "top_above_the_reactants_eV": {"rev-vdW-DF2": -0.03, "r²SCAN+rVV10": -0.03, "optB88-vdW": -0.02, "RPBE": -0.11, "range": "0.09 eV, of values near zero (0.01 eV without RPBE)"}, "top_above_the_free_molecule_eV": {"rev-vdW-DF2": -4.77, "r²SCAN+rVV10": -5.35, "optB88-vdW": -4.67, "RPBE": -2.81, "range": "2.54 eV, 58% of their mean size (0.68 eV without RPBE)", "signs": "agree"}, "reaction_energy_eV": {"rev-vdW-DF2": -1.22, "r²SCAN+rVV10": -1.28, "optB88-vdW": -1.22, "RPBE": -1.4, "range": "0.18 eV, 14% of their mean size (0.06 eV without RPBE)", "signs": "agree"}, "rates": {"about": "By transition-state theory, at kT/h over the highest in free energy of the top and the two sides, with no tunnelling, diffusion or count of equivalent paths. Where two fragments meet, a constant is per site, and is to be multiplied by both coverages. The adsorbate's atoms vibrate harmonically on a rigid slab, with imaginary modes and those under 50 cm⁻¹ raised to that, which understates the entropy of what is loosely bound.", "°C": [200, 300, 400], "forward": "In every method its free energy only falls, so it's at the theory's ceiling of kT/h, about 1e13 per s.", "backward": {"rev-vdW-DF2_zero_point_change_to_the_top_eV": -0.03, "rev-vdW-DF2_prefactor_over_the_top_at_300_°C_per_s": "1.2e+13", "log10_rate_constant_per_s": {"rev-vdW-DF2": [0.2, 2.5, 4.2], "r²SCAN+rVV10": [-0.5, 1.9, 3.7], "optB88-vdW": [0.1, 2.5, 4.1], "RPBE": [-1.8, 0.9, 2.8], "range": [2.0, 1.6, 1.4], "range_without_RPBE": [0.7, 0.6, 0.5]}}, "from_the_gas": {"about": "Of an ideal gas that is trapped at every collision, and then either leaves or takes this step, on 15 sites a nm².", "collisions_per_site_and_s_at_10_Pa": [4400.0, 4000.0, 3700.0], "log10_chance_per_collision": {"rev-vdW-DF2": [0.0, 0.0, 0.0], "r²SCAN+rVV10": [0.0, 0.0, 0.0], "optB88-vdW": [0.0, 0.0, 0.0], "RPBE": [0.0, 0.0, 0.0], "range": [0.0, 0.0, 0.0], "range_without_RPBE": [0.0, 0.0, 0.0]}}}, "in_rev-vdW-DF2": {"apart": {"WOCl4*": "W to 4 W; Cl to 1 W (×3); O to 3 W", "WOCl3*": "W to 4 W; Cl to 1 W (×2); O to 1 W", "Cl*": "Cl to 3 W"}, "along_the_path": {"top": {"eV_against_the_top_on_the_structures_mesh": 0.0, "parting_W1–Cl2_Å": 2.68, "bonded": "W to 4 W; Cl to 2 W (×2); Cl to 1 W; O to 1 W"}, "after": {"eV_against_the_top_on_the_structures_mesh": -0.31, "parting_W1–Cl2_Å": 3.37, "bonded": "W to 4 W; Cl to 3 W; Cl to 1 W (×2); O to 1 W"}}, "at_the_top": {"bonds_to_the_slab_Å": {"W1–W(s)": [2.7, 2.7, 2.84, 3.12], "Cl2–W(s)": [2.54, 2.63], "Cl3–W(s)": [2.44], "Cl4–W(s)": [2.54, 2.64], "O6–W(s)": [1.96]}, "own_bonds_Å": {"W1–Cl2": 2.68, "W1–Cl3": 2.57, "W1–Cl4": 2.69, "W1–Cl5": 2.37, "W1–O6": 1.89}, "bader_charge_e": -1.75, "bader_charges_e": {"W1": 1.38, "Cl2": -0.54, "Cl3": -0.57, "Cl4": -0.54, "Cl5": -0.53, "O6": -0.96}, "work_function_eV": {"clean": 5.02, "with_it": 5.64}, "d_band_centre_of_the_bonded_atoms_when_clean_eV": 0.0, "largest_move_of_a_slab_atom_Å": 0.19, "wavenumbers_cm-1": "57i 21i 61 74 76 110 113 117 140 144 176 228 230 277 279 325 473 612", "structure_Å": "W1 0.00 0.00 2.11; Cl2 1.96 1.82 2.18; Cl3 -2.06 1.45 2.63; Cl4 -1.07 -2.46 2.18; Cl5 0.09 -0.05 4.48; O6 1.54 -1.09 2.05; W(s) -1.20 -1.17 0.00; W(s) -2.00 1.41 0.18; W(s) 1.63 -1.16 0.10; W(s) 0.70 1.52 0.00; W(s) 3.46 1.44 0.05; W(s) -0.21 -3.75 0.05"}}, "notes": ["In rev-vdW-DF2, RPBE the top lies below the reactants or the products, so the barrier is only the rise to the higher of those."], "doubts": ["Some of these results are doubtful; see the notes after them."], "notes_on_the_results": {"doubts": ["On PET-MAD the molecule broke as it landed in 83 of 112 tries, so it probably also has a faster way to split than this one."]}, "run_times": ["a search for a fragment's poses with the learned potential PET-MAD (70 atoms): 774 s on 16 vCPUs (AMD EPYC).", "a search for a step's saddles with the learned potential PET-MAD (70 atoms): 658 s on 16 vCPUs (AMD EPYC).", "rev-vdW-DF2 search for a saddle and its ends in our DFT code, with the learned potential PET-MAD choosing the steps (70 atoms): 2,837 s on 16 vCPUs (AMD EPYC).", "rev-vdW-DF2 relaxation of a slab in our DFT code (64 atoms): 78 s on 16 vCPUs (Intel Xeon).", "rev-vdW-DF2 single point on a slab in our DFT code, with a search for lower electronic states, 3 runs (64 to 70 atoms): 122 to 633 s each on 16 vCPUs (AMD EPYC, Intel Xeon).", "r²SCAN+rVV10 single point on a slab in our DFT code, with a search for lower electronic states, 2 runs (64 to 70 atoms): 151 to 283 s each on 16 vCPUs (AMD EPYC, Intel Xeon).", "optB88-vdW single point on a slab in our DFT code, with a search for lower electronic states, 2 runs (64 to 70 atoms): 45 to 54 s each on 16 vCPUs (AMD EPYC).", "RPBE single point on a slab in our DFT code, with a search for lower electronic states, 2 runs (64 to 70 atoms): 29 to 48 s each on 16 vCPUs (AMD EPYC).", "searches for saddles and their ends with a learned potential, and not DFT (70 atoms): 24 s on one shared H100.", "rev-vdW-DF2 force constants of an adsorbate by finite differences in our DFT code (70 atoms): 963 s on 16 vCPUs (AMD EPYC)."]}